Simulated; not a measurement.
{"formula": "ZnTe", "space_group": "F-43m", "property": "the elastic constants, and the bulk, shear and Young's moduli", "method": {"name": "small strains, starting from the crystal as relaxed in SCAN", "program": "VASP 6.6.1", "run_in": "SCAN", "as_run": ["VASP strained the relaxed crystal, in SCAN."], "in_general": "The cell is strained slightly along each independent direction, its atoms are relaxed, and the elastic constants are read from the stresses, in the ground state's own method and magnetic order. The moduli are Hill's means for a dense polycrystal at 0 K. They say how a perfect crystal gives at first, and nothing of when it yields or breaks. Our DFT code, VASP or ABINIT gives the forces and stresses, and our own scripts fit the constants to them. Outside our DFT code they also relax the atoms, and they correct VASP's stress for its cutoff."}, "notes": ["VASP strained the relaxed crystal, in SCAN."], "structure": {"cell": {"a": 6.089}, "sites": [["Zn", "4a", 0, 0, 0], ["Te", "4c", 0.25, 0.25, 0.25]], "relaxed_in": "SCAN", "starting_structure": "a measured one from the Crystallography Open Database"}, "values": {"bulk_modulus_in_GPa": 49, "shear_modulus_in_GPa": 25, "Young's_modulus_in_GPa": 65}, "notes_on_the_results": {"notes": ["Elastic constants in GPa (atoms relaxed under strains of about 1%): C₁₁ = 71.6, C₁₂ = 38.3, C₄₄ = 33.5.", "A polycrystal, by Hill's mean: bulk modulus 49.4 GPa, shear modulus 25.3 GPa, Young's modulus 64.8 GPa, Poisson's ratio 0.28."]}, "run_times": {"this_calculation": ["The learned potential PET-OMat, finite-difference Hessian to precondition DFT's relaxation, 2 runs (2 atoms): 8 to 10 s each on 4 vCPUs (AMD EPYC).", "VASP, SCAN relaxation in a fixed cell for the elastic constants, 2 runs (2 atoms, 7×7×7 k-mesh): 2.9 min (2 steps) and 3.8 min (3 steps) on 4 vCPUs (AMD EPYC).", "Together these used 28 vCPU-minutes."]}}